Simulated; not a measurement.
{"formula": "BaCuTe2O7", "space_group": "Ama2", "property": "spontaneous polarisation and its reversal", "method": {"name": "r²SCAN, with a search for a non-polar structure from which the Berry phase could be followed, at 0 K", "program": "The DFT code, with our own scripts for that search", "known_error": "The error of these figures isn't known, since our tests against measurement counted no such run."}, "notes": ["The values leave out spin–orbit coupling.", "The remaining notes are on the crystal's structure and ground state.", "r²SCAN can choose the wrong magnetic order, or give one to a crystal that really has none."], "caution": "The crystal's structure or ground state is in some doubt; see the notes after the results.", "structure": {"cell": {"a": 5.492, "b": 15.603, "c": 7.226}, "sites": [["Ba", "4b", 0.25, 0.2094, 0], ["Cu", "4b", 0.25, 0.1317, 0.4907], ["Te", "4b", 0.25, 0.4224, 0.7407], ["Te", "4b", 0.25, 0.4289, 0.2448], ["O", "4a", 0, 0, 0.1331], ["O", "4b", 0.25, 0.3666, 0.4991], ["O", "4b", 0.25, 0.4811, 0.9737], ["O", "8c", 0.0023, 0.3435, 0.8109], ["O", "8c", 0.0072, 0.1449, 0.6878]], "relaxed_in": "r²SCAN", "starting_structure": "a measured one from the Crystallography Open Database"}, "values": {"spontaneous_polarisation_μC_per_cm2": null, "switching_barrier_upper_bound_meV_per_atom": null, "polar_well_depth_upper_bound_meV_per_atom": null, "ideal_switching_field_upper_bound_MV_per_cm": null}, "ground_state": {"method": "r²SCAN", "program": "dft", "energy_above_hull_meV_per_atom": 0, "magnetic_order": "antiferromagnetic"}, "notes_on_the_results": {"notes": ["No polarisation or barrier is given. The reference is a non-polar structure halfway to the reversed crystal, but it came out with no gap, or one under 0.15 eV, which in a magnet may be a failing of the calculation. Routes that move the atoms far, as a large turn of a group does, or that shear the cell much, as sliding layers do, aren't tried.", "Relaxed with its symmetry held, the reference has space group Cmcm, and came out 184 meV per atom above the crystal.", "With its own axes and origin, it has a = 6.966 Å, b = 15.479 Å and c = 5.635 Å, with Ba at 4c (0, 0.2115, 0.25), Cu at 4c (0, 0.6273, 0.25), Te at 8g (0.2314, 0.9249, 0.25), O at 4a (0, 0, 0), O at 4c (0, 0.4835, 0.25), O at 4c (0, 0.8496, 0.25) and O at 16h (0.1924, 0.3536, 0.5059).", "The calculations for this reference didn't settle, so no depth is given for the polar well.", "The remaining notes are on the crystal's structure and ground state.", "Without a U, the gap in r²SCAN of a compound with moments on an open d shell can be several times too narrow."]}, "run_times": {"this_property": ["r²SCAN relaxation, 2 runs (44 atoms, spin-polarised): 6.1 min (72 k-points, 8 steps) and 7.8 min (24 k-points, 13 steps) on 16 vCPUs (AMD EPYC).", "r²SCAN single point (44 atoms, 180 k-points, spin-polarised): 2.6 min on 16 vCPUs (AMD EPYC).", "Together these used 4.4 vCPU-hours."]}}